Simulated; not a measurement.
{"formula": "Ti2O3", "space_group": "R-3c", "property": "the elastic constants, and the bulk, shear and Young's moduli", "method": {"name": "small strains, starting from the crystal as relaxed in optB86b-vdW", "program": "VASP 6.6.1", "run_in": "optB86b-vdW", "as_run": ["VASP strained the relaxed crystal, in optB86b-vdW."], "in_general": "The cell is strained slightly along each independent direction, its atoms are relaxed, and the elastic constants are read from the stresses, in the ground state's own method and magnetic order. The moduli are Hill's means for a dense polycrystal at 0 K. They say how a perfect crystal gives at first, and nothing of when it yields or breaks. Our DFT code, VASP or ABINIT gives the forces and stresses, and our own scripts fit the constants to them. Outside our DFT code they also relax the atoms, and they correct VASP's stress for its cutoff."}, "notes": ["VASP strained the relaxed crystal, in optB86b-vdW."], "values": {"bulk_modulus_in_GPa": 225, "shear_modulus_in_GPa": 89, "Young's_modulus_in_GPa": 235}, "structure": {"cell": {"a": 5.077, "c": 13.884}, "sites": [["Ti", "12c", 0, 0, 0.1547], ["O", "18e", 0.3129, 0, 0.25]], "relaxed_in": "optB86b-vdW", "starting_structure": "a measured one from the Crystallography Open Database"}, "notes_on_the_results": {"notes": ["Elastic constants in GPa (atoms relaxed under strains of about 2%, x along a and y in the plane of a and b): C₁₁ = 345, C₁₂ = 170, C₁₃ = 171, C₃₃ = 317, C₄₄ = 96.7, C₁₄ = −7.0.", "A polycrystal, by Hill's mean: bulk modulus 225 GPa, shear modulus 88.8 GPa, Young's modulus 235 GPa, Poisson's ratio 0.33."]}, "run_times": {"this_calculation": ["The learned potential PET-OMat, finite-difference Hessian to precondition DFT's relaxation, 4 runs (10 atoms): 10 to 13 s each on 4 vCPUs (Intel Xeon), summing to 46 s.", "VASP, optB86b-vdW relaxation in a fixed cell for the elastic constants, 4 runs (10 atoms, 12×12×12 k-mesh): from 19 min to 40 min (both of those: 4 steps) on 16 vCPUs (AMD EPYC), summing to 1.8 h.", "Together these used 29 vCPU-hours."]}}